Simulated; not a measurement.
{"formula": "Y2SiTe", "space_group": "R-3m", "property": "band gap", "method": {"name": "HSE06, without phonons or spin–orbit coupling, but for the values that name the coupling", "program": "dft", "known_error": "In our tests HSE06 closed several narrow gaps, of up to 0.3 eV, and an optical one of 0.75 eV. A zero can also be false where the real crystal has a lower symmetry."}, "notes": ["The calculation keeps the crystal's symmetry, so it could miss a gap that needs orbitals or charges to order, or atoms to pair."], "values": {"band_gap_eV": 0.0, "band_gap_with_spin_orbit_eV": 0.0}, "structure": {"cell": {"a": 4.216, "c": 21.255}, "sites": [["Y", "6c", 0, 0, 0.2604], ["Si", "3a", 0, 0, 0], ["Te", "3b", 0, 0, 0.5]], "relaxed_in": "r²SCAN+rVV10", "starting_structure": "a calculated one from the Alexandria database"}, "ground_state": {"method": "r²SCAN+rVV10", "program": "dft", "energy_above_hull_meV_per_atom": 17, "band_gap_eV": 0.0, "band_gap_with_spin_orbit_eV": 0.0, "magnetic_order": "none"}, "notes_on_the_results": {"notes": ["When HSE06 is made self-consistent with spin–orbit coupling, there is still no gap."]}, "run_times": {"this_property": ["HSE06 single point with band energies (4 atoms, 196 k-points, bands at 1 k-point): 17 s on 16 vCPUs (AMD EPYC).", "r²SCAN+SOC single point with band energies (4 atoms, 256 k-points, with a search for the band edges over many further k-points): 6 s on 16 vCPUs (AMD EPYC).", "HSE06+SOC single point with band energies (4 atoms, 196 k-points, bands at 1 k-point): 71 s on 16 vCPUs (AMD EPYC).", "r²SCAN single point, 2 runs (4 atoms): 5 s (108 k-points) and 15 s (2,048 k-points) on 4 vCPUs (AMD EPYC).", "r²SCAN single point with band energies (4 atoms, 500 k-points, bands at 213 k-points): 11 s on 4 vCPUs (AMD EPYC).", "Together these used 27 vCPU-minutes."]}}